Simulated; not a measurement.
{"series": "A free film of polar orthorhombic (Pca2₁) ZrO2 with (101) faces, at its crystal's own lattice, with 3 × (H2O taken up) on each face of the cell, with 1 × (H⁺ taken off on the polarisation's positive face and H⁺ added on its negative one) in the cell", "what_changes": "the thickness", "about": "These values are gathered from the members' own records, and the series may have further members that aren't given here. A pair of members is compared in the methods that have both. The methods disagree on it if two put it in opposite orders, each by more than any stated margin, and it's otherwise too close to tell if one is within that margin. Signs are counted likewise. A percentage is null where the mean size is within the margin. Agreement between methods doesn't show that they're right.", "quantities": [{"quantity": "the mean surface energy of its two faces, against free H2O at 0 K, in J/m²", "methods_and_checks": ["Single points, in VASP unless another code is named, on r²SCAN+rVV10 structures that the learned potential PET-MAD searched, at 0 K with static nuclei. One-shot HSE06 is HSE06's energy and levels on r²SCAN+rVV10's orbitals, without self-consistency. It hasn't been checked against measurements. A search with twice the effort, from another seed, found a lower form, by over 0.02 J/m², in 3 of 34 films with an ending or moved ions that keep their phase. The largest gain was 0.09 J/m², or 8% of their mean surface energy. The records give the forms so found, but a film with no such start may have missed as much."], "members": [{"member": "4 layers", "note": "The bare film that its change counts from is only metastable, 0.19 J/m² over one that has left the phase, in r²SCAN+rVV10.", "r²SCAN+rVV10": -0.111, "r²SCAN": -0.153, "PBEsol": -0.189, "LDA": -0.443, "one-shot HSE06": -0.035, "HSE06": -0.04}, {"member": "6 layers", "note": "The bare film that its change counts from is only metastable, 0.08 J/m² over one that has left the phase, in r²SCAN+rVV10.", "r²SCAN+rVV10": -0.107, "r²SCAN": -0.152, "PBEsol": -0.188, "LDA": -0.441, "one-shot HSE06": -0.032, "HSE06": -0.038}, {"member": "8 layers", "note": "The bare film that its change counts from is only metastable, 0.24 J/m² over one that has left the phase, in r²SCAN+rVV10.", "r²SCAN+rVV10": -0.106, "r²SCAN": -0.152, "PBEsol": -0.187, "LDA": -0.439, "one-shot HSE06": -0.031}, {"member": "12 layers", "r²SCAN+rVV10": -0.104, "r²SCAN": -0.148, "PBEsol": -0.195, "LDA": -0.459, "one-shot HSE06": -0.023}], "agreement": {"margin": 0.02, "all methods": {"on_each_member's_sign": {"agree": 4, "disagree": 0}, "on_each_pair's_order": {"agree": 0, "disagree": 0, "too_close_to_tell": 6}}, "r²SCAN against r²SCAN+rVV10": {"on_each_member's_sign": {"agree": 4, "disagree": 0}, "on_each_pair's_order": {"agree": 0, "disagree": 0, "too_close_to_tell": 6}, "mean_difference": -0.0442, "mean_absolute_difference_as_percent_of_the_mean_size": 41.4, "mean_absolute_difference_in_changes_between_members_as_percent_of_their_mean_size": null}, "PBEsol against r²SCAN+rVV10": {"on_each_member's_sign": {"agree": 4, "disagree": 0}, "on_each_pair's_order": {"agree": 0, "disagree": 0, "too_close_to_tell": 6}, "mean_difference": -0.0828, "mean_absolute_difference_as_percent_of_the_mean_size": 77.3, "mean_absolute_difference_in_changes_between_members_as_percent_of_their_mean_size": null}, "LDA against r²SCAN+rVV10": {"on_each_member's_sign": {"agree": 4, "disagree": 0}, "on_each_pair's_order": {"agree": 0, "disagree": 0, "too_close_to_tell": 6}, "mean_difference": -0.339, "mean_absolute_difference_as_percent_of_the_mean_size": 316.4, "mean_absolute_difference_in_changes_between_members_as_percent_of_their_mean_size": null}, "one-shot HSE06 against r²SCAN+rVV10": {"on_each_member's_sign": {"agree": 4, "disagree": 0}, "on_each_pair's_order": {"agree": 0, "disagree": 0, "too_close_to_tell": 6}, "mean_difference": 0.0767, "mean_absolute_difference_as_percent_of_the_mean_size": 71.7, "mean_absolute_difference_in_changes_between_members_as_percent_of_their_mean_size": null}, "HSE06 against r²SCAN+rVV10": {"on_each_member's_sign": {"agree": 2, "disagree": 0}, "on_each_pair's_order": {"agree": 0, "disagree": 0, "too_close_to_tell": 1}, "mean_difference": 0.07, "mean_absolute_difference_as_percent_of_the_mean_size": 64.2, "mean_absolute_difference_in_changes_between_members_as_percent_of_their_mean_size": null}}}, {"quantity": "the film's energy over the compound's usual crystal, against free H2O at 0 K, in meV per cation", "methods_and_checks": ["Single points, in VASP unless another code is named, on r²SCAN+rVV10 structures that the learned potential PET-MAD searched, at 0 K with static nuclei. One-shot HSE06 is HSE06's energy and levels on r²SCAN+rVV10's orbitals, without self-consistency. It hasn't been checked against measurements. A search with twice the effort, from another seed, found a lower form, by over 0.02 J/m², in 3 of 34 films with an ending or moved ions that keep their phase. The largest gain was 0.09 J/m², or 8% of their mean surface energy. The records give the forms so found, but a film with no such start may have missed as much."], "members": [{"member": "4 layers", "note": "The bare film that its change counts from is only metastable, 0.19 J/m² over one that has left the phase, in r²SCAN+rVV10.", "r²SCAN+rVV10": -29.3, "r²SCAN": -38.6, "PBEsol": -57.3, "LDA": -216.1, "one-shot HSE06": 42.4, "HSE06": 39.3}, {"member": "6 layers", "note": "The bare film that its change counts from is only metastable, 0.08 J/m² over one that has left the phase, in r²SCAN+rVV10.", "r²SCAN+rVV10": -6.5, "r²SCAN": -8.7, "PBEsol": -20.4, "LDA": -130.0, "one-shot HSE06": 49.9, "HSE06": 48.0}, {"member": "8 layers", "note": "The bare film that its change counts from is only metastable, 0.24 J/m² over one that has left the phase, in r²SCAN+rVV10.", "r²SCAN+rVV10": 4.2, "r²SCAN": 6.1, "PBEsol": -1.9, "LDA": -86.9, "one-shot HSE06": 53.3}, {"member": "12 layers", "r²SCAN+rVV10": 14.7, "r²SCAN": 21.5, "PBEsol": 14.7, "LDA": -48.4, "one-shot HSE06": 58.0}], "agreement": {"margin": 3.0, "all methods": {"on_each_member's_sign": {"agree": 0, "disagree": 4}, "on_each_pair's_order": {"agree": 6, "disagree": 0}}, "r²SCAN against r²SCAN+rVV10": {"on_each_member's_sign": {"agree": 4, "disagree": 0}, "on_each_pair's_order": {"agree": 6, "disagree": 0}, "mean_difference": -0.7, "mean_absolute_difference_as_percent_of_the_mean_size": 36.9, "mean_absolute_difference_in_changes_between_members_as_percent_of_their_mean_size": 36.7}, "PBEsol against r²SCAN+rVV10": {"on_each_member's_sign": {"agree": 3, "disagree": 0, "too_close_to_tell": 1}, "on_each_pair's_order": {"agree": 6, "disagree": 0}, "mean_difference": -12.0, "mean_absolute_difference_as_percent_of_the_mean_size": 87.8, "mean_absolute_difference_in_changes_between_members_as_percent_of_their_mean_size": 64.3}, "LDA against r²SCAN+rVV10": {"on_each_member's_sign": {"agree": 2, "disagree": 2}, "on_each_pair's_order": {"agree": 6, "disagree": 0}, "mean_difference": -116.0, "mean_absolute_difference_as_percent_of_the_mean_size": 849.2, "mean_absolute_difference_in_changes_between_members_as_percent_of_their_mean_size": 282.8}, "one-shot HSE06 against r²SCAN+rVV10": {"on_each_member's_sign": {"agree": 2, "disagree": 2}, "on_each_pair's_order": {"agree": 6, "disagree": 0}, "mean_difference": 55.1, "mean_absolute_difference_as_percent_of_the_mean_size": 403.1, "mean_absolute_difference_in_changes_between_members_as_percent_of_their_mean_size": 64.8}, "HSE06 against r²SCAN+rVV10": {"on_each_member's_sign": {"agree": 0, "disagree": 2}, "on_each_pair's_order": {"agree": 1, "disagree": 0}, "mean_difference": 61.5, "mean_absolute_difference_as_percent_of_the_mean_size": 343.9, "mean_absolute_difference_in_changes_between_members_as_percent_of_their_mean_size": 61.8}}}, {"quantity": "the film's gap, in eV", "methods_and_checks": ["Single points, in VASP unless another code is named, on r²SCAN+rVV10 structures that the learned potential PET-MAD searched, at 0 K with static nuclei. One-shot HSE06 is HSE06's energy and levels on r²SCAN+rVV10's orbitals, without self-consistency. The crystals' ionisation energies in HSE06, one-shot or self-consistent, against 9 from photoemission on oxides and GaN: 7% off on average (our mark is 10%), and 3 are too large in size; the changes between them are 71% off (mark 50%), and 24 of 27 go the right way. This missed our marks. A search with twice the effort, from another seed, found a lower form, by over 0.02 J/m², in 3 of 34 films with an ending or moved ions that keep their phase. The largest gain was 0.09 J/m², or 8% of their mean surface energy. The records give the forms so found, but a film with no such start may have missed as much. With hydrogen on the faces, the levels depend on which of several nearly tied arrangements is lowest. In 33 of our first 94 watered films with several forms, those within 0.1 eV of each other differed by over 0.5 eV in the vacuum's step, and by up to 1.9 eV, or 30% of an ionisation energy. One-shot gaps are wider than self-consistent ones by 10% in TiO2, 32% in CeO2, and within 5% of them in our other compounds that had both."], "members": [{"member": "4 layers", "note": "The bare film that its change counts from is only metastable, 0.19 J/m² over one that has left the phase, in r²SCAN+rVV10.", "r²SCAN+rVV10": 4.52, "one-shot HSE06": 5.47, "HSE06": 5.35}, {"member": "6 layers", "note": "The bare film that its change counts from is only metastable, 0.08 J/m² over one that has left the phase, in r²SCAN+rVV10.", "r²SCAN+rVV10": 4.48, "one-shot HSE06": 5.41, "HSE06": 5.31}, {"member": "8 layers", "note": "The bare film that its change counts from is only metastable, 0.24 J/m² over one that has left the phase, in r²SCAN+rVV10.", "r²SCAN+rVV10": 4.45, "one-shot HSE06": 5.39}, {"member": "12 layers", "r²SCAN+rVV10": 4.19, "one-shot HSE06": 5.38}], "agreement": {"margin": 0.05, "all methods": {"on_each_member's_sign": {"agree": 4, "disagree": 0}, "on_each_pair's_order": {"agree": 2, "disagree": 0, "too_close_to_tell": 4}}, "one-shot HSE06 against r²SCAN+rVV10": {"on_each_member's_sign": {"agree": 4, "disagree": 0}, "on_each_pair's_order": {"agree": 2, "disagree": 0, "too_close_to_tell": 4}, "mean_difference": 1.0, "mean_absolute_difference_as_percent_of_the_mean_size": 22.7, "mean_absolute_difference_in_changes_between_members_as_percent_of_their_mean_size": 77.5}, "HSE06 against r²SCAN+rVV10": {"on_each_member's_sign": {"agree": 2, "disagree": 0}, "on_each_pair's_order": {"agree": 0, "disagree": 0, "too_close_to_tell": 1}, "mean_difference": 0.83, "mean_absolute_difference_as_percent_of_the_mean_size": 18.4, "mean_absolute_difference_in_changes_between_members_as_percent_of_their_mean_size": null}}}, {"quantity": "the crystal's ionisation energy through the film's faces, as their mean, in eV", "methods_and_checks": ["Single points, in VASP unless another code is named, on r²SCAN+rVV10 structures that the learned potential PET-MAD searched, at 0 K with static nuclei. One-shot HSE06 is HSE06's energy and levels on r²SCAN+rVV10's orbitals, without self-consistency. The crystals' ionisation energies in HSE06, one-shot or self-consistent, against 9 from photoemission on oxides and GaN: 7% off on average (our mark is 10%), and 3 are too large in size; the changes between them are 71% off (mark 50%), and 24 of 27 go the right way. This missed our marks. A search with twice the effort, from another seed, found a lower form, by over 0.02 J/m², in 3 of 34 films with an ending or moved ions that keep their phase. The largest gain was 0.09 J/m², or 8% of their mean surface energy. The records give the forms so found, but a film with no such start may have missed as much. With hydrogen on the faces, the levels depend on which of several nearly tied arrangements is lowest. In 33 of our first 94 watered films with several forms, those within 0.1 eV of each other differed by over 0.5 eV in the vacuum's step, and by up to 1.9 eV, or 30% of an ionisation energy. One-shot gaps are wider than self-consistent ones by 10% in TiO2, 32% in CeO2, and within 5% of them in our other compounds that had both."], "members": [{"member": "4 layers", "note": "The bare film that its change counts from is only metastable, 0.19 J/m² over one that has left the phase, in r²SCAN+rVV10.", "r²SCAN+rVV10": 5.73, "one-shot HSE06": 6.48, "HSE06": 6.44}, {"member": "6 layers", "note": "The bare film that its change counts from is only metastable, 0.08 J/m² over one that has left the phase, in r²SCAN+rVV10.", "r²SCAN+rVV10": 5.61, "one-shot HSE06": 6.36, "HSE06": 6.31}, {"member": "8 layers", "note": "The bare film that its change counts from is only metastable, 0.24 J/m² over one that has left the phase, in r²SCAN+rVV10.", "r²SCAN+rVV10": 5.59, "one-shot HSE06": 6.34}, {"member": "12 layers", "r²SCAN+rVV10": 5.45, "one-shot HSE06": 6.19}], "agreement": {"margin": 0.05, "all methods": {"on_each_member's_sign": {"agree": 4, "disagree": 0}, "on_each_pair's_order": {"agree": 5, "disagree": 0, "too_close_to_tell": 1}}, "one-shot HSE06 against r²SCAN+rVV10": {"on_each_member's_sign": {"agree": 4, "disagree": 0}, "on_each_pair's_order": {"agree": 5, "disagree": 0, "too_close_to_tell": 1}, "mean_difference": 0.748, "mean_absolute_difference_as_percent_of_the_mean_size": 13.4, "mean_absolute_difference_in_changes_between_members_as_percent_of_their_mean_size": 3.5}, "HSE06 against r²SCAN+rVV10": {"on_each_member's_sign": {"agree": 2, "disagree": 0}, "on_each_pair's_order": {"agree": 1, "disagree": 0}, "mean_difference": 0.705, "mean_absolute_difference_as_percent_of_the_mean_size": 12.4, "mean_absolute_difference_in_changes_between_members_as_percent_of_their_mean_size": 8.3}}}, {"quantity": "the energy of the change from the bare film, against free H2O at 0 K, in eV for the whole cell", "methods_and_checks": ["Single points, in VASP unless another code is named, on r²SCAN+rVV10 structures that the learned potential PET-MAD searched, at 0 K with static nuclei. One-shot HSE06 is HSE06's energy and levels on r²SCAN+rVV10's orbitals, without self-consistency. It hasn't been checked against measurements. A search with twice the effort, from another seed, found a lower form, by over 0.02 J/m², in 3 of 34 films with an ending or moved ions that keep their phase. The largest gain was 0.09 J/m², or 8% of their mean surface energy. The records give the forms so found, but a film with no such start may have missed as much."], "members": [{"member": "4 layers", "note": "The bare film that its change counts from is only metastable, 0.19 J/m² over one that has left the phase, in r²SCAN+rVV10.", "r²SCAN+rVV10": -9.626, "r²SCAN": -8.769, "PBEsol": -8.371, "LDA": -10.524, "one-shot HSE06": -7.661, "HSE06": -7.675}, {"member": "6 layers", "note": "The bare film that its change counts from is only metastable, 0.08 J/m² over one that has left the phase, in r²SCAN+rVV10.", "r²SCAN+rVV10": -10.001, "r²SCAN": -9.109, "PBEsol": -8.741, "LDA": -10.933, "one-shot HSE06": -7.978, "HSE06": -7.99}, {"member": "8 layers", "note": "The bare film that its change counts from is only metastable, 0.24 J/m² over one that has left the phase, in r²SCAN+rVV10.", "r²SCAN+rVV10": -10.409, "r²SCAN": -9.502, "PBEsol": -9.124, "LDA": -11.395, "one-shot HSE06": -8.384}], "agreement": {"margin": 0.03, "all methods": {"on_each_member's_sign": {"agree": 3, "disagree": 0}, "on_each_pair's_order": {"agree": 3, "disagree": 0}}, "r²SCAN against r²SCAN+rVV10": {"on_each_member's_sign": {"agree": 3, "disagree": 0}, "on_each_pair's_order": {"agree": 3, "disagree": 0}, "mean_difference": 0.885, "mean_absolute_difference_as_percent_of_the_mean_size": 8.8, "mean_absolute_difference_in_changes_between_members_as_percent_of_their_mean_size": 6.4}, "PBEsol against r²SCAN+rVV10": {"on_each_member's_sign": {"agree": 3, "disagree": 0}, "on_each_pair's_order": {"agree": 3, "disagree": 0}, "mean_difference": 1.27, "mean_absolute_difference_as_percent_of_the_mean_size": 12.7, "mean_absolute_difference_in_changes_between_members_as_percent_of_their_mean_size": 3.8}, "LDA against r²SCAN+rVV10": {"on_each_member's_sign": {"agree": 3, "disagree": 0}, "on_each_pair's_order": {"agree": 3, "disagree": 0}, "mean_difference": -0.939, "mean_absolute_difference_as_percent_of_the_mean_size": 9.4, "mean_absolute_difference_in_changes_between_members_as_percent_of_their_mean_size": 11.2}, "one-shot HSE06 against r²SCAN+rVV10": {"on_each_member's_sign": {"agree": 3, "disagree": 0}, "on_each_pair's_order": {"agree": 3, "disagree": 0}, "mean_difference": 2.0, "mean_absolute_difference_as_percent_of_the_mean_size": 20.0, "mean_absolute_difference_in_changes_between_members_as_percent_of_their_mean_size": 7.7}, "HSE06 against r²SCAN+rVV10": {"on_each_member's_sign": {"agree": 2, "disagree": 0}, "on_each_pair's_order": {"agree": 1, "disagree": 0}, "mean_difference": 1.98, "mean_absolute_difference_as_percent_of_the_mean_size": 20.2, "mean_absolute_difference_in_changes_between_members_as_percent_of_their_mean_size": 16.0}}}, {"quantity": "the mean surface stress, in N/m", "methods_and_checks": ["Single points, in VASP unless another code is named, on r²SCAN+rVV10 structures that the learned potential PET-MAD searched, at 0 K with static nuclei. One-shot HSE06 is HSE06's energy and levels on r²SCAN+rVV10's orbitals, without self-consistency. It hasn't been checked against measurements. A search with twice the effort, from another seed, found a lower form, by over 0.02 J/m², in 3 of 34 films with an ending or moved ions that keep their phase. The largest gain was 0.09 J/m², or 8% of their mean surface energy. The records give the forms so found, but a film with no such start may have missed as much."], "members": [{"member": "4 layers", "note": "The bare film that its change counts from is only metastable, 0.19 J/m² over one that has left the phase, in r²SCAN+rVV10.", "r²SCAN+rVV10": 0.77}, {"member": "6 layers", "note": "The bare film that its change counts from is only metastable, 0.08 J/m² over one that has left the phase, in r²SCAN+rVV10.", "r²SCAN+rVV10": 0.86}, {"member": "8 layers", "note": "The bare film that its change counts from is only metastable, 0.24 J/m² over one that has left the phase, in r²SCAN+rVV10.", "r²SCAN+rVV10": 0.93}, {"member": "12 layers", "r²SCAN+rVV10": 0.63}]}, {"quantity": "the vacuum's level beside the polarisation's negative face, over that beside its positive one, in eV", "methods_and_checks": ["Single points, in VASP unless another code is named, on r²SCAN+rVV10 structures that the learned potential PET-MAD searched, at 0 K with static nuclei. One-shot HSE06 is HSE06's energy and levels on r²SCAN+rVV10's orbitals, without self-consistency. It hasn't been checked against measurements. A search with twice the effort, from another seed, found a lower form, by over 0.02 J/m², in 3 of 34 films with an ending or moved ions that keep their phase. The largest gain was 0.09 J/m², or 8% of their mean surface energy. The records give the forms so found, but a film with no such start may have missed as much. With hydrogen on the faces, the levels depend on which of several nearly tied arrangements is lowest. In 33 of our first 94 watered films with several forms, those within 0.1 eV of each other differed by over 0.5 eV in the vacuum's step, and by up to 1.9 eV, or 30% of an ionisation energy."], "members": [{"member": "4 layers", "note": "The bare film that its change counts from is only metastable, 0.19 J/m² over one that has left the phase, in r²SCAN+rVV10.", "r²SCAN+rVV10": 0.36, "r²SCAN": 0.36, "PBEsol": 0.36, "LDA": 0.38}, {"member": "6 layers", "note": "The bare film that its change counts from is only metastable, 0.08 J/m² over one that has left the phase, in r²SCAN+rVV10.", "r²SCAN+rVV10": 0.33, "r²SCAN": 0.33, "PBEsol": 0.34, "LDA": 0.37}, {"member": "8 layers", "note": "The bare film that its change counts from is only metastable, 0.24 J/m² over one that has left the phase, in r²SCAN+rVV10.", "r²SCAN+rVV10": 0.25, "r²SCAN": 0.25, "PBEsol": 0.27, "LDA": 0.3}, {"member": "12 layers", "r²SCAN+rVV10": -0.13, "r²SCAN": -0.14, "PBEsol": -0.1, "LDA": -0.08}], "agreement": {"margin": 0.05, "all methods": {"on_each_member's_sign": {"agree": 4, "disagree": 0}, "on_each_pair's_order": {"agree": 5, "disagree": 0, "too_close_to_tell": 1}}, "r²SCAN against r²SCAN+rVV10": {"on_each_member's_sign": {"agree": 4, "disagree": 0}, "on_each_pair's_order": {"agree": 5, "disagree": 0, "too_close_to_tell": 1}, "mean_difference": -0.0025, "mean_absolute_difference_as_percent_of_the_mean_size": 0.9, "mean_absolute_difference_in_changes_between_members_as_percent_of_their_mean_size": 1.9}, "PBEsol against r²SCAN+rVV10": {"on_each_member's_sign": {"agree": 4, "disagree": 0}, "on_each_pair's_order": {"agree": 5, "disagree": 0, "too_close_to_tell": 1}, "mean_difference": 0.015, "mean_absolute_difference_as_percent_of_the_mean_size": 5.6, "mean_absolute_difference_in_changes_between_members_as_percent_of_their_mean_size": 6.5}, "LDA against r²SCAN+rVV10": {"on_each_member's_sign": {"agree": 4, "disagree": 0}, "on_each_pair's_order": {"agree": 5, "disagree": 0, "too_close_to_tell": 1}, "mean_difference": 0.04, "mean_absolute_difference_as_percent_of_the_mean_size": 15.0, "mean_absolute_difference_in_changes_between_members_as_percent_of_their_mean_size": 6.5}}}, {"quantity": "the polar shift in the film's middle, as a percentage of the crystal's", "methods_and_checks": ["Single points, in VASP unless another code is named, on r²SCAN+rVV10 structures that the learned potential PET-MAD searched, at 0 K with static nuclei. One-shot HSE06 is HSE06's energy and levels on r²SCAN+rVV10's orbitals, without self-consistency. It hasn't been checked against measurements. A search with twice the effort, from another seed, found a lower form, by over 0.02 J/m², in 3 of 34 films with an ending or moved ions that keep their phase. The largest gain was 0.09 J/m², or 8% of their mean surface energy. The records give the forms so found, but a film with no such start may have missed as much. With hydrogen on the faces, the levels depend on which of several nearly tied arrangements is lowest. In 33 of our first 94 watered films with several forms, those within 0.1 eV of each other differed by over 0.5 eV in the vacuum's step, and by up to 1.9 eV, or 30% of an ionisation energy."], "members": [{"member": "4 layers", "note": "The bare film that its change counts from is only metastable, 0.19 J/m² over one that has left the phase, in r²SCAN+rVV10.", "r²SCAN+rVV10": 130.0}, {"member": "6 layers", "note": "The bare film that its change counts from is only metastable, 0.08 J/m² over one that has left the phase, in r²SCAN+rVV10.", "r²SCAN+rVV10": 108.0}, {"member": "8 layers", "note": "The bare film that its change counts from is only metastable, 0.24 J/m² over one that has left the phase, in r²SCAN+rVV10.", "r²SCAN+rVV10": 107.0}, {"member": "12 layers", "r²SCAN+rVV10": 105.0}]}]}